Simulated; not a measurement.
{"formula": "AlCr2VS6", "space_group": "R3", "property": "effective masses", "method": {"name": "r²SCAN without spin–orbit coupling or phonons, as the bare bands' conductivity masses, averaged over each edge's carriers at 300 K", "program": "The DFT code and BoltzTraP2 26.3.1", "known_error": "We have no test on magnets or on bands as narrow as its electrons', whose masses depend strongly on the functional, and whose real carriers often hop as small polarons."}, "notes": ["A carrier's mass is the harmonic mean over directions.", "The distance to the next band is the least at one k-point, among the states within 0.1 eV of the edge.", "A density-of-states mass is that of one band with both spins which would hold as many carriers.", "The moments are held in their order, which a real crystal may have lost at 300 K. Another order, even of nearly the same energy, can halve or double a heavy mass.", "Coordinates of k are in the reciprocal axes of the conventional cell.", "The remaining notes are on the crystal's structure and ground state.", "r²SCAN can choose the wrong magnetic order, or give one to a crystal that really has none."], "caution": "Some of these results are doubtful; see the notes after them.", "values": {"electron_mass_mₑ": 3.8, "electron_masses_by_direction_mₑ": {"in the ab plane": 3.3, "along c": 5.4}, "electron_density_of_states_mass_mₑ": 3.2, "effective_density_of_conduction_states_at_300_K_per_cm3": 1.4e+20, "conduction_bottom_at": "zone-boundary point k = (0, 0, 1.5)", "distance_to_the_next_conduction_band_of_its_spin_eV": 0.4, "distance_to_the_conduction_bottom_of_the_other_spin_eV": 0.62, "hole_mass_mₑ": 2.5, "hole_masses_by_direction_mₑ": {"in the ab plane": 2.5, "along c": 2.5}, "hole_density_of_states_mass_mₑ": 6.0, "effective_density_of_valence_states_at_300_K_per_cm3": 3.7e+20, "valence_top_at": "near k = (0.37, −0.11, 0.48)", "distance_to_the_next_valence_band_of_its_spin_eV": 0.04, "distance_to_the_valence_top_of_the_other_spin_eV": 0.31}, "structure": {"cell": {"a": 6.058, "c": 16.298}, "sites": [["Al", "3a", 0, 0, 0], ["Cr", "3a", 0, 0, 0.1912], ["Cr", "3a", 0, 0, 0.6919], ["V", "3a", 0, 0, 0.5028], ["S", "9b", 0.0008, 0.6916, 0.0952], ["S", "9b", 0.0215, 0.3548, 0.2632]], "relaxed_in": "r²SCAN", "starting_structure": "a calculated one from the Alexandria database"}, "ground_state": {"method": "r²SCAN", "program": "dft", "energy_above_hull_meV_per_atom": 49, "magnetic_order": "ferromagnetic"}, "notes_on_the_results": {"notes": ["HSE06 puts the conduction bottom at zone-boundary point k = (0, 0.5, 1), so the electrons' masses may differ from these.", "HSE06 puts the valence top at Γ, so the holes' masses may differ from these.", "The gap of these bands, 0.61 eV, is well under HSE06's, 1.52, but HSE06 can overstate the gaps of such compounds, so either may be the nearer.", "The remaining notes are on the crystal's structure and ground state.", "Without a U, the gap in r²SCAN of a compound with moments on an open d shell can be several times too narrow."]}, "run_times": {"this_property": ["r²SCAN single point with band energies, 5 runs (10 atoms, 6×6×6 k-mesh, spin-polarised): from 17 s (bands at 60 k-points) to 38 s (bands at 320 k-points) on 16 vCPUs (AMD EPYC), summing to 2.5 min.", "r²SCAN single point with band energies (10 atoms, 6×6×6 k-mesh, bands at 1 k-point, spin-polarised): 38 s on 4 vCPUs (AMD EPYC).", "BoltzTraP2, band interpolation and Boltzmann transport (10 atoms, 8 bands, 580 irreducible k-points): 11 s on 4 vCPUs (AMD EPYC).", "Together these used 44 vCPU-minutes."]}}